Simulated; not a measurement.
{"step": "CCHCHO* → CHCHC* + O*", "face": "Ir(111)", "about": "Part of a network of reactions for the thermal atomic layer deposition of Ir on itself. The slab was cut from the crystal at rev-vdW-DF2's lattice (a = 3.859 Å), and is 11.1 Å thick, with its lowest 67% of atoms held. In rev-vdW-DF2's tests of this slab with Cl, CO and an adatom, a finer k-mesh than the energies' moved an energy of adsorption by up to 0.02 eV (1.0%), a wider cell (where the site was the same) by 0.05 eV (2.3%), and more held layers by 0.06 eV (2.9%), where the percentages are of those energies' mean size.", "method": "Plane-wave PAW DFT in our DFT code. rev-vdW-DF2 made the structures and vibrations, from starts that learned potentials proposed, and r²SCAN+rVV10, optB88-vdW and RPBE are single points on those structures. optB88-vdW is close kin to rev-vdW-DF2, so their agreement shows little, and RPBE has no dispersion, so it binds large fragments too weakly. A star marks what is adsorbed. Each fragment is alone in its cell on a clean face, where a film that grows is crowded and rough. Energies are electronic, with no zero-point energy unless they say so. The slab is Ir96, with its lowest 64 atoms held, in a cell of 1.03 nm² by 27.5 Å, with a dipole correction. Its k-mesh is 2×2 shifted for structures and 3×3 shifted for energies, which are extrapolated from a Gaussian smearing of 0.2 eV. Each energy had a search for lower electronic states. rev-vdW-DF2's also tested for a magnet, and the other methods have spin only where it found one. Wavenumbers are with the slab held still, so by the reduced mass the stretch of a bond to one of its atoms is too low, by up to about half where that atom is much the lighter. Reactants and products are each at their lowest found, and apart, from runs that aren't among those timed here. Atoms count as bonded within 1.22 times the sum of their covalent radii plus 0.1 Å, and hollows of different stacking aren't told apart.", "search": "The learned potential PET-MAD began 18 scans and 40 guesses with the bonds half made, and refined the lowest, which it also tried at 24 other places. Another learned potential climbed from 32 copies of the lowest tops. DFT tried 2 of the lowest paths, and a lower one may exist. Moves between sites and conformers are taken to be faster than the step. One calculator jumped between all these structures, which is the likely cause of any warning on its trajectory's energy.", "known_errors": ["Against 15 barriers of small molecules on Ru, Rh, Ir and NiAl, derived from measurements (three are those of functionals that match molecular beams, one of them RPBE), the mean absolute error was 0.41 eV (46% of the mean size) in rev-vdW-DF2, 0.50 (55%) in r²SCAN+rVV10, 0.35 (39%) in optB88-vdW and 0.16 (18%) in RPBE. On average rev-vdW-DF2 put the 7 from the gas 0.56 eV (77%) too low, the 5 splittings on the surface 0.29 eV (31%) too low and the 3 recombinations 0.28 eV (22%) too high. In rev-vdW-DF2, 29 differences between them of over 0.2 eV (0.87 on average) were 58% off, and 86% had the right sign. So rev-vdW-DF2 missed our pass mark (0.2 eV and 25%, with differences under 50% off and 85% right in sign). RPBE met it. Trends between faces are barely tested. No measured case had a halogen, a precursor or a large ligand, or was on Mo or a silicide.", "A random 162 steps were searched again on PET-MAD alone, about three times as hard and from another seed. In rev-vdW-DF2 its top was over 0.1 eV lower (about 14% of a typical barrier) in 24, and that much higher in 11. Only 10 of the lower ones were converged saddles that lead to the products, and those were at most 0.5 eV lower.", "As a test of the program alone, VASP made r²SCAN+rVV10 single points on the same structures for 1099 steps of smaller fragments without spin. Its barriers differed from our DFT code's by a mean 0.004 eV (0.6% of their mean size), and by at most 0.03."], "outcome": "The top is a saddle that was converged on DFT's forces, with a negative curvature along its mode. DFT relaxations from its two sides gave the structures before and after it. Those could stop at 0.05 eV/Å, so either may be a shelf and no true minimum.", "top_above_the_reactants_eV": {"rev-vdW-DF2": 1.51, "r²SCAN+rVV10": 1.61, "optB88-vdW": 1.54, "RPBE": 1.68, "range": "0.17 eV, 11% of their mean size (0.10 eV without RPBE)"}, "reaction_energy_eV": {"rev-vdW-DF2": 0.27, "r²SCAN+rVV10": 0.21, "optB88-vdW": 0.34, "RPBE": 0.44, "range": "0.23 eV, 73% of their mean size (0.13 eV without RPBE)", "signs": "agree"}, "rates": {"about": "By transition-state theory, at kT/h over the highest in free energy of the top and the two sides, with no tunnelling, diffusion or count of equivalent paths. Where two fragments meet, a constant is per site, and is to be multiplied by both coverages. The adsorbate's atoms vibrate harmonically on a rigid slab, with imaginary modes and those under 50 cm⁻¹ raised to that, which understates the entropy of what is loosely bound.", "°C": [200, 300, 400], "forward": {"rev-vdW-DF2_zero_point_change_to_the_top_eV": -0.09, "rev-vdW-DF2_prefactor_over_the_top_at_300_°C_per_s": "3.7e+12", "log10_rate_constant_per_s": {"rev-vdW-DF2": [-2.7, 0.0, 1.9], "r²SCAN+rVV10": [-3.7, -0.8, 1.2], "optB88-vdW": [-3.0, -0.2, 1.7], "RPBE": [-4.5, -1.5, 0.7], "range": [1.8, 1.5, 1.2], "range_without_RPBE": [1.0, 0.8, 0.7]}}, "backward": {"rev-vdW-DF2_zero_point_change_to_the_top_eV": -0.04, "rev-vdW-DF2_prefactor_over_the_top_at_300_°C_per_s": "7.9e+12", "log10_rate_constant_per_s": {"rev-vdW-DF2": [0.0, 2.3, 3.9], "r²SCAN+rVV10": [-1.7, 0.9, 2.7], "optB88-vdW": [0.5, 2.7, 4.2], "RPBE": [0.0, 2.3, 3.9], "range": [2.2, 1.8, 1.5], "range_without_RPBE": [2.2, 1.8, 1.5]}}}, "in_rev-vdW-DF2": {"apart": {"CCHCHO*": "C to 3 Ir; C to 1 Ir; O to 1 Ir", "CHCHC*": "C to 3 Ir; C to 1 Ir; C to 2 Ir", "O*": "O to 3 Ir"}, "along_the_path": {"before": {"eV_against_the_top_on_the_structures_mesh": -0.79, "parting_C4–O6_Å": 1.43, "bonded": "C to 3 Ir; C to 1 Ir (×2); O to 2 Ir"}, "top": {"eV_against_the_top_on_the_structures_mesh": 0.0, "parting_C4–O6_Å": 2.19, "bonded": "C to 3 Ir; C to 1 Ir (×2); O to 2 Ir"}, "after": {"eV_against_the_top_on_the_structures_mesh": -0.97, "parting_C4–O6_Å": 3.66, "bonded": "C to 3 Ir; C to 1 Ir; C to 2 Ir; O to 3 Ir"}}, "at_the_top": {"bonds_to_the_slab_Å": {"C1–Ir(s)": [2.0, 2.01, 2.06], "C2–Ir(s)": [2.28], "C4–Ir(s)": [1.97], "O6–Ir(s)": [2.01, 2.06]}, "own_bonds_Å": {"C1–C2": 1.44, "C2–H3": 1.1, "C2–C4": 1.46, "C4–H5": 1.1}, "bader_charge_e": -1.02, "bader_charges_e": {"C1": -0.38, "C2": -0.05, "H3": 0.08, "C4": -0.05, "H5": 0.09, "O6": -0.71}, "work_function_eV": {"clean": 5.75, "with_it": 5.23}, "d_band_centre_of_the_bonded_atoms_when_clean_eV": -2.13, "largest_move_of_a_slab_atom_Å": 0.16, "wavenumbers_cm-1": "303i 199 284 299 350 463 497 520 569 647 766 838 984 1104 1141 1269 3024 3042", "structure_Å": "C1 0.00 0.00 1.23; C2 0.58 0.98 2.11; H3 0.05 1.33 3.00; C4 2.01 1.21 1.96; H5 2.62 1.45 2.85; O6 2.68 -0.84 1.62; Ir(s) -1.48 -0.78 0.13; Ir(s) 1.36 -0.87 0.04; Ir(s) -0.11 1.69 0.06; Ir(s) 2.63 1.67 0.15; Ir(s) 4.01 -0.75 0.12"}}, "run_times": ["a search for a fragment's poses with the learned potential PET-MAD (102 atoms): 462 s on 16 vCPUs (AMD EPYC).", "a search for a step's saddles with the learned potential PET-MAD (102 atoms): 1,234 s on 16 vCPUs (AMD EPYC).", "rev-vdW-DF2 search for a saddle and its ends in our DFT code, with the learned potential PET-MAD choosing the steps (102 atoms): 940 s on 16 vCPUs (AMD EPYC).", "rev-vdW-DF2 relaxation of a slab in our DFT code (96 atoms): 58 s on 16 vCPUs (AMD EPYC).", "rev-vdW-DF2 single point on a slab in our DFT code, with a search for lower electronic states, 3 runs (96 to 102 atoms): 30 to 550 s each on 16 vCPUs (AMD EPYC).", "r²SCAN+rVV10 single point on a slab in our DFT code, with a search for lower electronic states, 2 runs (96 to 102 atoms): 206 to 310 s each on 16 vCPUs (AMD EPYC).", "optB88-vdW single point on a slab in our DFT code, with a search for lower electronic states, 2 runs (96 to 102 atoms): 52 to 96 s each on 16 vCPUs (AMD EPYC).", "RPBE single point on a slab in our DFT code, with a search for lower electronic states, 2 runs (96 to 102 atoms): 39 to 102 s each on 16 vCPUs (AMD EPYC).", "searches for saddles and their ends with a learned potential, and not DFT (102 atoms): 9 s on one shared H100.", "rev-vdW-DF2 force constants of an adsorbate by finite differences in our DFT code (102 atoms): 1,324 s on 16 vCPUs (AMD EPYC)."]}